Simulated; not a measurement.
{"formula": "LiBiIn2O6", "space_group": "R3", "property": "refractive index and optical absorption", "method": {"name": "r²SCAN by independent particles, moved to HSE06's gap, without excitons, local fields, phonons or spin–orbit coupling", "program": "dft", "known_error": "In our tests on 54 crystals with direct gaps over 1.2 eV, it missed the refractive index measured below the gap by 3% on average, while Abbe numbers were about a quarter too high, and absorption near the edge was often only half the measured."}, "notes": ["If p, d or f levels of Bi form a band edge, spin–orbit coupling mixes them, which can brighten a weak or forbidden transition, though not one that parity forbids, and can shrink the spread between polarisations.", "The onsets share the error of HSE06's gap. In our tests on 31 oxides and halides of Zn, Cd, Ga, In, Ge, Sn or Sb, HSE06's gap was nearly always narrower than the measured one, by 0.55 eV on average.", "The remaining notes are on the crystal's structure and ground state.", "The gap of an oxide of Zn, Cd, In or tetravalent Sn in r²SCAN is often half the real one."], "values": {"refractive_index_at_long_wavelengths": 2.07, "electronic_permittivity": 4.29, "refractive_index_at_589_nm": 2.17, "refractive_index_at_589_nm_by_polarisation": {"across c": 2.18, "along c": 2.15}, "birefringence_at_long_wavelengths": 0.035, "birefringence_at_589_nm": 0.033, "abbe_number": null, "onset_of_direct_absorption_at_1_per_μm_eV": 2.83, "onset_above_band_gap_eV": 0.39, "onset_of_direct_absorption_at_10_per_μm_eV": 3.43, "direct_absorption_at_589_nm_per_μm": 0, "efficiency_of_an_ideal_solar_cell_0.5_μm_thick_by_direct_absorption_percent": 7.2}, "structure": {"cell": {"a": 5.458, "c": 14.663}, "sites": [["Li", "3a", 0, 0, 0], ["Bi", "3a", 0, 0, 0.4783], ["In", "3a", 0, 0, 0.2719], ["In", "3a", 0, 0, 0.7736], ["O", "9b", 0.0011, 0.7075, 0.3804], ["O", "9b", 0.0307, 0.3539, 0.5428]], "relaxed_in": "r²SCAN", "starting_structure": "a calculated one from the Alexandria database"}, "ground_state": {"method": "r²SCAN", "program": "dft", "energy_above_hull_meV_per_atom": 36, "magnetic_order": "none"}, "notes_on_the_results": {"notes": ["Every transition is moved up by 0.92 eV, which makes the least direct gap 2.47 eV, as in HSE06. The band gap in HSE06 is 2.44 eV, and without phonons nothing is absorbed between the two.", "The transition across r²SCAN's least direct gap, at Γ, is weak: its Kane energy 2|p|²/m is 0.11 eV, as a mean over polarisations (0.17 across c and 0.00 along c). That is summed over the 2 transitions within about 0.03 eV of the lowest. The first transition at that point whose mean Kane energy is 1 eV or more lies 0.45 eV higher.", "Direct absorption that is under 1 per μm, but can still matter in a thick piece, begins at the least direct gap of 2.47 eV.", "Some polarisation reaches 1 per μm at 2.80 eV, and at 2.88 eV all of them do, a spread of 0.08 eV. By axis, it is first reached at 2.80 eV across c and 2.88 eV along c.", "Up to 9 eV, the mean ε₂, smoothed by 0.1 eV, has peaks of 3.0 at 4.4 eV and 4.9 at 7.8 eV.", "The mean index rises by 0.1051 from 656 to 486 nm, for an Abbe number of 11.1, which doesn't count, since the crystal absorbs at or near those wavelengths.", "Sunlight (AM1.5G) offers 7.0 mA/cm² above the band gap of 2.44 eV, of which a film 500 nm thick on a mirror, with no reflection at its front, absorbs 3.7. With only the radiative loss of a perfect absorber with that gap, a film's efficiency would be 7.2%."]}, "run_times": {"this_property": ["HSE06 single point with band energies (10 atoms, 98 k-points, bands at 4 k-points): 28 s on 16 vCPUs (Intel Xeon).", "r²SCAN single point with independent-particle optics (10 atoms, 5×5×5 k-mesh, 69 bands, k·p interpolation between the k-points): 55 s on 4 vCPUs (Intel Xeon).", "r²SCAN single point with independent-particle optics (10 atoms, 5×5×5 k-mesh, 1 k-point for the optics, 15 empty bands): 17 s on 4 vCPUs (Intel Xeon).", "Together these used 12 vCPU-minutes."]}}